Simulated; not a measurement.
{"property": "capture of carriers at a defect's level", "host": "β-Si₃N₄", "formula": "Si3N4", "space_group": "P6_3/m", "defect": "P on a site of Si next to an interstitial H", "symbol": "P_Si–H_i", "level": "(0/-1)", "series": ["Capture at the levels of P_Si–H_i in β-Si₃N₄", "Capture at the (0/-1) level of P_Si in β-Si₃N₄, alone and with a neighbouring defect", "Capture at the (0/-1) level of H_i in β-Si₃N₄, alone and with a neighbouring defect"], "method": "Every value is calculated by DFT, and not measured, in our plane-wave PAW DFT code. Each is under its method's name: the screened hybrid HSE06; DD-r²SCAN, which is r²SCAN with a share of 1/ε∞ = 0.248 of unscreened exact exchange; the middle-range hybrid HISS; or plain r²SCAN, whose gap is too narrow. The cell has 168 sites, on r²SCAN's lattice, with one mean-value k-point and smooth cutoffs centred on 480 eV (HSE06 and HISS) and 510 eV (DD-r²SCAN and r²SCAN). Each charge's start came from a search of many sites, shapes and spins in r²SCAN and HSE06, on an earlier build. HSE06 relaxed those starts. To find two states that a downhill path joins, one charge's structure is then given the other charge and relaxed. Each method relaxed both states at those spins, and followed each along the line through the minima, with closed shells kept unpolarised. Lower electronic states were searched for at both minima's structures, and not at the other points. The points take a looser SCF tolerance than the default, which moved a test's energy by under 0.2 meV. Where the carrier leaves its orbital on the defect, the difference of the two curves is extended as a straight line. Levels have Kumagai and Oba's correction (Phys. Rev. B 89, 195205), and count from that method's own band edges. The ions beyond the cell are added, as a second vibration that a point charge displaces, to the relaxation energies, Huang–Rhys factors, light, barriers and cross-sections. Cross-sections follow Alkauskas, Yan and Van de Walle (Phys. Rev. B 90, 075202), on each method's anharmonic curves. All take HSE06's electron–phonon coupling with the bands within 26 meV of the edge, uncorrected for the cell's charge, and a point charge's Sommerfeld factor at HSE06's harmonic mean mass. That analysis is by our own code. There is no spin–orbit coupling, dispersion term, vibrational entropy or narrowing of the gap by vibrations.", "lab_check": {"result": "This kind missed most of the marks that were set before it was compared with measurements. Only its levels passed. The figures are HSE06's, mostly for Si, Ge and GaN, and no gate oxide or silicon nitride was checked.", "levels": "Passed in HSE06 and DD-r²SCAN, and missed in the other two. 55 of 57 were found, and missed by 0.13 eV on average (10% of the gap), and by up to 0.67. DD-r²SCAN's missed by 0.13, HISS's by 0.18 and r²SCAN's by 0.28. Differences within a host missed by 0.14 eV, which is 90% of their mean size, though those over 0.2 eV had the right sign in 93% of pairs. The only three in oxides (Ga₂O₃ and ZnO) were all about 0.4 eV too shallow (34 to 71% of their depth). HSE06's gaps of GaN and AlN are 8% too narrow, and the other hybrids' 5 to 16% too wide. Oxides' gaps may be further off.", "relaxation_energies": "Missed. 20 were too large by 0.17 eV on average (53% of the measured mean), as an offset and not a factor, and the other hybrids' were larger still. In GaN about 0.07 eV of that comes from how the measured ones are defined. Changes within a host were good to 28%, and those over 0.1 eV had the right sign in 96% of pairs. Ten phonon energies were 37% too low, largely as they leave out the ions beyond the cell.", "light": "Missed. All 16 energies were too low, by 0.45 eV on average (17%; DD-r²SCAN's missed by 12% and HISS's by 11%) and by up to 1.3 in ZnO, though changes over 0.2 eV within a host all had the right sign. Ten widths in GaN were within 11% on average, but their order was unreliable.", "cross_sections": "Missed badly. 30 of 44 got a value. The 16 that release under three times their relaxation energy were off by a median factor of 10, and by up to 10⁵. The other 14 were off by a median factor of about 6,000, and by up to 10¹⁰ or more, nearly all too low, as were all 7 at attractive centres.", "barriers": "Missed. The cross-sections' own had a value for only 11, which missed by 0.02 eV on average, or as much as their size. Of the 16 classical barriers on the curves, 8 were under 0.1 eV, and the rest were 0.12 to 2.3 eV. So a high barrier or a small cross-section here doesn't show that the real capture is slow."}, "known_error": "A random sample, of 69 levels of 25 defects, was repeated in HSE06 in a cell about twice as large, at one k-point. In gaps over 2 eV the levels moved by 0.3% of the gap on average, the relaxation energies by 1.5% of their mean and the barriers by 5% of theirs. In narrower gaps those were 1.3%, 7% and 27%, the last mostly in a few cases. Cross-sections typically moved under twofold, but at worst by over 10⁵ (in Ge). By the later, fuller set of those repeats, about one in nine distances between the minima, and one in seven Huang–Rhys factors, moved by 10% or more. Searching 26 crossings in all coordinates changed their barriers by about 20% of their mean, and lowered 5 by over 0.1 eV. In a small cell, VASP's HSE06 repeated 172 sums of the two relaxation energies to 0.3% of their mean in the wider gaps, and to 0.5% in the narrower. In one more it ended in another electronic state, and was 55% higher. A barrier that rests on an extended curve is rough. Searching 61 defects again, with three times the random moves, found a lower state at 7 of their 183 stable charges (4%).", "definitions": "Q is the mass-weighted distance along the straight line from the higher charge's minimum (x = 0) to the lower's (x = 1). A charge's relaxation energy is its energy at the other's structure above its own minimum. Its phonon energy is from the cell's curvature along Q about that minimum, and its Huang–Rhys factor counts the phonons in its relaxation. A barrier on the curves is the least classical energy at which the two states meet, with the carrier at its band's edge. Tunnelling or a crossing off the line can make a real activation energy far lower, and a repulsive centre's field adds to it. Marcus's is (released − λ)²/4λ, for the mean relaxation energy λ, where the two are within twofold. A capture is inverted if it releases more than the final charge's relaxation energy. Light's energies are vertical ones, between the level and that band's edge. They're given where they lie in the gap and both charges keep the carrier on the defect, and don't show that it glows. A width is at half height, for a Gaussian. It takes one vibration along the line for all those in the cell, and so is narrower than they would give wherever soft and stiff ones both take part. A cross-section is for direct capture by many phonons alone, into one final structure, and is the coefficient over √(3kT/m), with the density-of-states mass. It leaves out capture through excited or hydrogen-like states, other vibrations, Auger capture and light, so a real one can be far larger. The carrier is taken to be in its band, though many oxides trap holes by themselves. A host's atom between the sites, with an empty site beside it, has sometimes just swung aside by about 1 Å, with its bonds whole. A small v is a vacancy.", "notes_with_values_in_HSE06_unless_they_name_another_method": ["Some of these results are doubtful; see the notes after them."], "band_gap_eV": {"HSE06": 5.77, "DD-r²SCAN": 6.95, "HISS": 6.62, "r²SCAN": 4.99}, "level_above_valence_band_eV": {"HSE06": 4.49, "DD-r²SCAN": 4.99, "HISS": 5.06, "r²SCAN": 3.76}, "distance_between_the_minima_u½Å": {"HSE06": 3.04, "DD-r²SCAN": 3.14, "HISS": 3.19, "r²SCAN": 3.01}, "longest_move_of_an_atom_Å": {"HSE06": 0.44, "DD-r²SCAN": 0.46, "HISS": 0.46, "r²SCAN": 0.44}, "part_of_each_relaxation_energy_from_ions_beyond_the_cell_eV": 0.21, "states": [{"charge": 0, "net_spin_μB": 0, "structure_in_HSE06": "One H lies between the sites, with 1 N at 1.00 Å. One P lies between the sites, with 3 N at 1.73 to 1.78 Å. A 4-fold site of Si is empty, 0.91 Å from the H and 1.48 Å from the P. Those two atoms are 2.39 Å apart.", "relaxation_energy_eV": {"HSE06": 2.05, "DD-r²SCAN": 2.16, "HISS": 2.29, "r²SCAN": 1.92}, "phonon_energy_meV": {"HSE06": 65, "DD-r²SCAN": 66, "HISS": 69, "r²SCAN": 63}, "Huang_Rhys_factor": {"HSE06": 30.0, "DD-r²SCAN": 31.0, "HISS": 32.0, "r²SCAN": 29.0}}, {"charge": -1, "net_spin_μB": 1, "structure_in_HSE06": "One H lies between the sites, with 1 N at 1.02 Å. One P lies between the sites, with 2 N at 1.74 to 1.76 Å. A 4-fold site of Si is empty, 0.92 Å from the H and 1.74 Å from the P. Those two atoms are 2.65 Å apart.", "relaxation_is_a_rough_one_from_an_extended_curve_in": "HSE06, HISS and r²SCAN", "relaxation_energy_eV": {"HSE06": 1.73, "DD-r²SCAN": 1.85, "HISS": 2.0, "r²SCAN": 1.7}, "phonon_energy_meV": {"HSE06": 36, "DD-r²SCAN": 37, "HISS": 37, "r²SCAN": 36}, "Huang_Rhys_factor": {"HSE06": 44.0, "DD-r²SCAN": 46.0, "HISS": 50.0, "r²SCAN": 43.0}}], "electron_capture": {"reaction": "P_Si–H_i(0) + e⁻ → P_Si–H_i(-1)", "centre": "neutral", "energy_released_eV": {"HSE06": 1.27, "DD-r²SCAN": 1.96, "HISS": 1.57, "r²SCAN": 1.23}, "barrier_rests_on_an_extended_curve_in": "HSE06, DD-r²SCAN, HISS and r²SCAN", "barrier_on_the_curves_eV": {"HSE06": 0.05, "DD-r²SCAN": 0.0, "HISS": 0.04, "r²SCAN": 0.05}, "Marcus's_barrier_eV": {"HSE06": 0.05, "DD-r²SCAN": 0.0, "HISS": 0.04, "r²SCAN": 0.05}, "emitted_light_eV": {"DD-r²SCAN": 0.12}, "absorbed_light_that_frees_the_carrier_eV": {"HSE06": 3.33, "DD-r²SCAN": 4.12, "HISS": 3.85, "r²SCAN": 3.15}, "direct_multiphonon_cross_section_at_300_K_cm²": {"HSE06": 1.5e-15, "DD-r²SCAN": 6.1e-15, "HISS": 2.1e-15, "r²SCAN": 1.3e-15}, "its_range_among_the_hybrids_in_decades": 0.6, "in_HSE06": {"coupling_eV_per_u½Å": 0.02, "coupling_taken_at": "P_Si–H_i(-1)", "Sommerfeld_factor_at_300_K": 1.0, "coefficient_at_300_K_cm³_per_s": 2.1e-08, "cross_section_cm²": {"150 K": 1.9e-15, "450 K": 1.4e-15}, "its_activation_energy_near_300_K_eV": -0.01}}, "hole_capture": {"reaction": "P_Si–H_i(-1) + h⁺ → P_Si–H_i(0)", "centre": "attractive", "energy_released_eV": {"HSE06": 4.49, "DD-r²SCAN": 4.99, "HISS": 5.06, "r²SCAN": 3.76}, "barrier_on_the_curves_eV": {"DD-r²SCAN": "not found, as too few points count", "HISS": "over 2.5"}, "Marcus's_barrier_eV": {"HSE06": 0.89, "DD-r²SCAN": 1.11, "HISS": 0.99, "r²SCAN": 0.52}, "emitted_light_eV": {"HSE06": 2.44, "DD-r²SCAN": 2.83, "HISS": 2.77, "r²SCAN": 1.84}, "its_width_at_0_K_eV": {"HSE06": 0.62, "DD-r²SCAN": 0.63, "HISS": 0.63, "r²SCAN": 0.6}, "absorbed_light_that_frees_the_carrier_eV": {"DD-r²SCAN": 6.83}, "doubts_on_the_cross_section": "An attractive centre often captures much faster through its hydrogen-like states.", "direct_multiphonon_cross_section_at_300_K_cm²": {"HSE06": 1.3e-24, "HISS": "under 1e-24", "r²SCAN": 6e-21}, "in_HSE06": {"coupling_eV_per_u½Å": 0.029, "coupling_taken_at": "P_Si–H_i(-1)", "Sommerfeld_factor_at_300_K": 21.0, "coefficient_at_300_K_cm³_per_s": 1.6e-17, "cross_section_cm²": {"150 K": "under 1e-24", "450 K": 1e-23}}}, "agreement_between_methods": {"the_level_lies": {"in the gap's upper half": "HSE06, DD-r²SCAN, HISS and r²SCAN"}, "the_lower_barrier_on_the_curves_is": {"the electron's": "HSE06, HISS and r²SCAN"}, "the_electron's_capture_is": {"not inverted": "HSE06, HISS and r²SCAN", "inverted": "DD-r²SCAN"}, "the_hole's_capture_is": {"inverted": "HSE06, DD-r²SCAN, HISS and r²SCAN"}, "range_of_λ_among_the_hybrids_as_percent_of_its_mean": 13}, "atoms_in_HSE06": {"orbital_that_takes_the_carrier": "By Löwdin's projections at x = 0.5 and one k-point, which can make like atoms differ, it has 54% on P1 (mostly p) and 15% on N3 (mostly p), and 2% on the half of the atoms that is furthest from the defect.", "bonds_and_near_distances_that_change_most_Å_from_0_to_-1": ["N3–P1 1.777 → 2.511", "Si2–N3 1.759 → 1.649", "Si1–N3 1.754 → 1.655", "N5–Si1 1.742 → 1.776", "Si4–N7 1.747 → 1.714", "Si2–N6 1.732 → 1.764"], "columns": "atom | place at x = 0, in Å from the defect's middle | move to x = 1, in Å | moments at x = 0 and 1, in μB | Bader charges likewise", "nearest_atoms": ["H1 | -0.96 -0.54 0.00 | 0.04 -0.03 -0.27 | 0.00 0.00 | 0.42 0.46", "P1 | 1.10 0.67 0.00 | 0.10 0.24 0.36 | 0.00 0.52 | 2.03 1.33", "N1 | -1.90 -0.89 0.00 | 0.05 0.01 -0.02 | 0.00 0.00 | -2.02 -2.06", "N2 | 0.84 -0.41 1.39 | 0.00 -0.01 0.07 | 0.00 0.06 | -2.26 -2.27", "N3 | 0.84 -0.41 -1.39 | -0.12 -0.26 -0.15 | 0.00 0.09 | -2.26 -2.24", "N4 | -0.33 1.63 0.00 | 0.00 0.04 0.04 | 0.00 0.05 | -2.30 -2.32", "N5 | 3.17 -0.89 0.00 | -0.02 -0.01 -0.01 | 0.00 0.01 | -2.37 -2.37", "Si1 | 2.34 -1.32 -1.47 | -0.09 0.01 -0.01 | 0.00 0.01 | 3.18 3.18", "Si2 | -0.12 -0.09 -2.83 | 0.01 -0.07 -0.04 | 0.00 0.02 | 3.18 3.18", "Si3 | -0.39 2.60 1.46 | 0.01 0.02 0.02 | 0.00 0.05 | 3.19 3.18", "N6 | -0.34 1.62 -2.89 | 0.01 -0.03 -0.01 | 0.00 0.00 | -2.39 -2.39", "N7 | 0.71 -0.56 -4.31 | -0.01 -0.01 -0.08 | 0.00 0.00 | -2.38 -2.40", "Si4 | -0.14 -0.13 -5.78 | -0.01 0.00 -0.04 | 0.00 0.00 | 3.19 3.19"]}, "curves_in_HSE06": {"columns": "x | Q in u½Å | the cell's energy in eV above its own minimum, of P_Si–H_i(0) | of P_Si–H_i(-1). Brackets mark a point that the curve leaves out, as one charge's electrons are changing their state there or before it, and a dash one that wasn't obtained.", "points": ["-0.53 | -1.62 | 2.674 | –", "-0.43 | -1.30 | 1.459 | –", "-0.31 | -0.94 | 0.633 | –", "-0.22 | -0.67 | 0.283 | (1.760)", "0.00 | 0.00 | 0.000 | (1.384)", "0.25 | 0.76 | 0.208 | 0.842", "0.50 | 1.52 | 0.659 | 0.380", "0.75 | 2.28 | 1.221 | 0.094", "1.00 | 3.04 | 1.847 | 0.000", "1.30 | 3.96 | 2.678 | 0.131", "1.65 | 5.03 | 3.727 | 0.592", "2.01 | 6.12 | 4.935 | 1.398", "2.39 | 7.25 | (6.387) | 2.597"]}, "host_crystal": {"primitive_cell_Å": ["0.0000 0.0000 -2.9061", "3.8027 -6.5865 0.0000", "-7.6055 0.0000 0.0000"], "supercell_matrix": [[0, 2, 1], [0, 1, -1], [-4, -1, 0]], "nearest_image_Å": 13.2, "means_over_directions_in_r²SCAN": {"optical_permittivity": 4.02, "static_permittivity": 7.75, "mean_longitudinal_optical_phonon_meV": 130}, "masses_of_one_band_and_valley_in_HSE06": {"electron": {"density_of_states": 0.71, "harmonic_mean": 0.47}, "hole": {"density_of_states": 1.0, "harmonic_mean": 0.96}}}, "notes_on_the_results": {"notes_with_values_in_HSE06_unless_they_name_another_method": ["In P_Si–H_i(0), P has left its site.", "In P_Si–H_i(-1), P has left its site.", "P_Si–H_i(-1) is never the lowest charge (a negative U), by at least 0.19 eV: 0 and -2 are equal at 4.31 eV from the valence band's edge.", "In DD-r²SCAN the carrier changes its orbital on the defect between the minima. The curves keep to one orbital, so barriers beyond that change are less sure.", "In HISS the bound on the hole's barrier holds only on this straight line. Two parabolas with the mean relaxation energy would cross at under half that height, so a bent path may be far lower."]}, "run_times": ["HSE06 relaxation and search for lower electronic states in our DFT code, 3 runs (169 atoms): 15 to 26 s each on one H200.", "HSE06 in our DFT code: both charges' relaxations, the points of both curves, and the searches for lower electronic states (169 atoms): 110 s on one H200.", "HSE06 relaxation of the perfect supercell, and band edges in the primitive cell, in our DFT code (168 atoms): 27 s on one H200.", "HSE06 electron–phonon couplings with the band edges in our DFT code (169 atoms): 84 s on one H200.", "DD-r²SCAN in our DFT code: both charges' relaxations, the points of both curves, and the searches for lower electronic states (169 atoms): 144 s on one H200.", "DD-r²SCAN relaxation of the perfect supercell, and band edges in the primitive cell, in our DFT code (168 atoms): 17 s on one H200.", "HISS in our DFT code: both charges' relaxations, the points of both curves, and the searches for lower electronic states (169 atoms): 164 s on one H200.", "HISS relaxation of the perfect supercell, and band edges in the primitive cell, in our DFT code (168 atoms): 37 s on one H200.", "r²SCAN in our DFT code: both charges' relaxations, the points of both curves, and the searches for lower electronic states (169 atoms): 426 s on 32 vCPUs (Intel Xeon).", "r²SCAN relaxation of the perfect supercell, and band edges in the primitive cell, in our DFT code (168 atoms): 12 s on 32 vCPUs (AMD EPYC)."]}